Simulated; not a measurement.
{"formula": "K2CuCoCl6", "space_group": "P-1", "property": "magnetic ground state among collinear orders", "method": {"name": "r²SCAN+U (U = 2.3 eV on Co)", "program": "dft", "known_error": "On oxides and halides with a U in our tests, it told rightly whether a magnet has a net moment or is an antiferromagnet in 158 of 184, missed measured ordered moments by 0.3 μB on average, and gave an order to 10 of 11 that really have none. Its competing phases and elements may have used any of our builds. Put on one zero, their energies agreed within 0.13 meV per atom in nine of ten, but about one magnetic run in fifty ended in another state."}, "notes": ["The moments are spins alone, and a site's is that within a sphere whose radius is about 0.4 of its atom's shortest bond.", "A label such as Cl1 counts that element's sites, in the structure's order.", "The crystal's structure is within 0.1 Å of space group I4/m.", "r²SCAN binds monovalent Cu in halides too weakly against divalent Cu and the metal, by 0.3 to 0.5 eV for each Cu atom in our tests against measurement. So it makes the real CuCl, CuBr and CuI unstable, and halides with less Cu too stable.", "With a U, an order of the d orbitals can distort a crystal far more than it really does."], "caution": "Some of these results are doubtful; see the notes after them.", "values": {"magnetic_order": "antiferromagnetic", "kind_of_order_is_decided_in_this_method": true, "net_moment_μB_per_formula_unit": 0.0, "site_moments_μB": {"Cu": [0.53, -0.53], "Co": [2.6, -2.6], "Cl1": [0.05, -0.05], "Cl3": [0.05, -0.05]}, "list_of_orders": [{"order": "the ground state's order (spins opposed in none of the Co–Co pairs at 6.62 Å, none at 6.65 Å and all at 7.06 Å)", "energy_meV_per_magnetic_atom": -0.6}, {"order": "spins opposed in none of the Co–Co pairs at 6.62 Å, none at 6.65 Å and half at 7.06 Å", "energy_meV_per_magnetic_atom": -0.3}, {"order": "parallel spins on Co with Cu opposed", "energy_meV_per_magnetic_atom": 0}, {"order": "spins opposed in all of the Co–Co pairs at 6.62 Å, all at 6.65 Å and all at 7.06 Å", "energy_meV_per_magnetic_atom": 43}]}, "structure": {"cell": {"a": 6.616, "b": 6.646, "c": 7.055, "alpha": 117.95, "beta": 117.57, "gamma": 90.15}, "sites": [["K", "2i", 0.2499, 0.7495, 0.5001], ["Cu", "1a", 0, 0, 0], ["Co", "1e", 0.5, 0.5, 0], ["Cl", "2i", 0.1827, 0.7063, 0.9952], ["Cl", "2i", 0.2773, 0.2743, 0.5541], ["Cl", "2i", 0.2944, 0.1855, 0.0018]], "relaxed_in": "r²SCAN+U (U = 2.3 eV on Co)", "starting_structure": "a calculated one from the Alexandria database"}, "ground_state": {"method": "r²SCAN+U", "program": "dft", "energy_above_hull_meV_per_atom": 23}, "notes_on_the_results": {"notes": ["By their coarse meshes of k-points, the list's energies can be several meV off.", "The crystal's relaxation began in space group I4/m with 10 atoms in the primitive cell, and didn't keep that symmetry.", "Spins are opposed in all of the Co–Cu pairs at 4.69 Å and in none at 5.30 Å. The pairs that Cl bridges at over 140° are Co–Cl–Cu at 4.69 Å (155 to 156°), all opposed; and Co–Cl–Cu at 5.30 Å (179°), all parallel.", "This is the lowest state found from 27 collinear starts. The list's distances and energies, per Cu or Co atom, are from rougher runs with fewer k-points, on the structure relaxed from parallel spins. With the full k-points, and relaxed only where that promised a gain, this state lies 0.6 meV per Cu or Co atom below the state whose large Co spins are parallel. Relaxing this order promised next to no gain, so its structure is the one to which the parallel start relaxed. The list leaves out further states, from +44 up.", "The electrons with a U may settle in several states, and this is the lowest that a search found in this cell. The orbitals with a U have less symmetry than the starting structure, and the atoms were free to follow. A run that starts from free atoms' orbitals, with high parallel spins, ends instead in a metal. That lies 17 meV per atom above the lowest state that a search of the orbitals finds, with both on a starting guess that a learned potential had relaxed and DFT hadn't.", "The crystal has moments on Cu, which has no U, and in our tests on such compounds the gap in r²SCAN+U was typically a third of HSE06's."]}}